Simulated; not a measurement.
{"formula": "C15H18O3S", "space_group": "P2_1", "property": "orbital make-up of the electronic states", "method": {"name": "r²SCAN+rVV10, with Löwdin's projections of the states", "program": "our DFT code", "known_error": "In our tests on 61 crystals, our DFT code and VASP agreed within 0.05 eV on a centre and 1 point on a share nine times in ten, but another choice of orbitals often changes a share by 10 to 60% of itself, and typically moves a centre by 0.1 eV, or by 0.3 for an early metal's d and 0.7 for a metal's p."}, "notes": ["Our DFT code projects the states on free atoms' orbitals, made orthogonal by Löwdin's method, and our own script averages over energy, so counts and shares are approximate.", "A shell's centre is the mean energy of the middle 80% of its filled states, over all its element's atoms, and its marks are the means around their 10% and 90% points. Its count includes its share of the bonds, so a formally empty shell has one too.", "What a shell has below the lowest energy that is counted, as in the 2s bands of N, O and F, is left out, so its count can be short.", "Energies are from the valence-band top, and states are counted down to −12 eV. A shell may have gaps between its marks, so its centre is a mean and needn't be a level. Weight in a distant band can pull a mark far out, and the centre too.", "The shares of the highest filled and the lowest empty state are means over any states that are degenerate with them. Those within 0.3 eV can differ, since a flatter band nearby can outweigh that state.", "The rest of the states lies in shells that aren't named, such as most elements' outer s, or in no orbital, as between the atoms.", "The remaining notes are on the crystal's structure and ground state.", "In a crystal of molecules, the gap in r²SCAN+rVV10 was typically 35 to 45% narrower than by G₀W₀ in our tests."], "values": {"filled_shells": {"C 2p": {"electrons_per_atom": 2.9, "centre_eV": -4.33, "lower_mark_eV": -8.6, "upper_mark_eV": -1.0}, "H 1s": {"electrons_per_atom": 0.7, "centre_eV": -4.91, "lower_mark_eV": -9.8, "upper_mark_eV": -2.3}, "O 2p": {"electrons_per_atom": 4.7, "centre_eV": -3.29, "lower_mark_eV": -6.5, "upper_mark_eV": -0.8}, "S 3p": {"electrons_per_atom": 1.7, "centre_eV": -6.95, "lower_mark_eV": -10.0, "upper_mark_eV": -4.2}}, "shares_within_0.3_eV_of_the_valence_band_top_percent": {"C 2p": 65, "O 2p": 27, "H 1s": 5, "the rest": 2}, "shares_within_0.3_eV_of_the_conduction_band_bottom_percent": {"C 2p": 66, "O 2p": 16, "H 1s": 8, "S 3p": 3, "the rest": 7}, "shares_of_the_highest_filled_state_percent": {"C 2p": 83, "O 2p": 10, "H 1s": 7, "the rest": 1}, "shares_of_the_lowest_empty_state_percent": {"C 2p": 60, "O 2p": 23, "H 1s": 8, "S 3p": 2, "the rest": 7}}, "structure": {"cell": {"a": 6.989, "b": 9.734, "c": 9.965, "beta": 106.27}, "sites": [["C", "2a", 0.0012, 0, 0.3307], ["C", "2a", 0.0426, 0.7001, 0.0394], ["C", "2a", 0.0697, 0.8533, 0.3755], ["C", "2a", 0.1, 0.3431, 0.1754], ["C", "2a", 0.1118, 0.2952, 0.0466], ["C", "2a", 0.1735, 0.0915, 0.4065], ["C", "2a", 0.2134, 0.4742, 0.3947], ["C", "2a", 0.2252, 0.8671, 0.5154], ["C", "2a", 0.2425, 0.431, 0.2573], ["C", "2a", 0.2695, 0.3406, -0.0014], ["C", "2a", 0.317, 0.0065, 0.5225], ["C", "2a", 0.3726, 0.0564, 0.3937], ["C", "2a", 0.403, 0.4726, 0.2071], ["C", "2a", 0.417, 0.4294, 0.0748], ["C", "2a", 0.4279, 0.9726, 0.9952], ["H", "2a", 0.0082, 0.1519, 0.8781], ["H", "2a", 0.024, 0.8119, 0.7858], ["H", "2a", 0.0332, 0.5144, 0.7822], ["H", "2a", 0.0489, 0.2836, 0.6176], ["H", "2a", 0.0807, 0.6192, 0.9754], ["H", "2a", 0.0569, 0.4617, 0.3895], ["H", "2a", 0.1319, 0.527, 0.6385], ["H", "2a", 0.1439, 0.8049, 0.3044], ["H", "2a", 0.1815, 0.7549, 0.088], ["H", "2a", 0.1448, 0.1968, 0.4294], ["H", "2a", 0.2529, 0.5811, 0.4202], ["H", "2a", 0.2793, 0.305, 0.8975], ["H", "2a", 0.3025, 0.411, 0.4805], ["H", "2a", 0.2775, 0.9452, 0.9344], ["H", "2a", 0.3889, 0.9775, 0.3209], ["H", "2a", 0.4275, 0.0836, 0.0108], ["H", "2a", 0.4606, 0.9229, 0.0972], ["H", "2a", 0.4822, 0.1379, 0.4125], ["O", "2a", 0.2615, 0.783, 0.6091], ["O", "2a", 0.2503, 0.0975, 0.7473], ["O", "2a", 0.4898, 0.7126, 0.3365], ["S", "2a", 0.4159, 0.0855, 0.6878]], "relaxed_in": "r²SCAN+rVV10", "starting_structure": "a measured one from the Crystallography Open Database"}, "ground_state": {"method": "r²SCAN+rVV10", "program": "our DFT code", "energy_above_hull_meV_per_atom": 183, "magnetic_order": "none"}, "run_times": {"this_property": ["Our DFT code, r²SCAN+rVV10 single point with density of states (74 atoms, 36 k-points, 324-point k-mesh for the density of states): 5.8 min on 16 vCPUs (Intel Xeon)."]}}